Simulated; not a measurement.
{"formula": "K2YSbSe4", "space_group": "P2/m", "property": "relaxed structure and formation energy", "method": {"name": "r²SCAN+rVV10", "program": "dft"}, "notes": ["A learned potential took the relaxation's first steps, and DFT finished it. No distortion of lower symmetry was looked for, except any that an order of spins or orbitals brings, so the crystal may be unstable against one.", "The values with spin–orbit coupling rest on a further run, with no atom moved. All the others leave it out.", "The hull is built from a list of measured and predicted phases of these elements, in the same method. Most of those were relaxed by a learned potential and then loosely by DFT, which in a few left the potential's cell as it was.", "In our tests the cohesive energies of 22 transition metals missed by 0.4 eV per atom on average, and a compound carries its elements' errors in proportion.", "A label such as K1 counts that element's sites, in the structure's order.", "The formation energy is relative to bcc K, hcp Y (ferromagnetic in r²SCAN+rVV10, unlike the real metal; the moments lower that metal by about 40 meV per Y atom), rhombohedral Sb and trigonal Se.", "Our list of phases has no other structure of this formula, so none was compared.", "The gap in r²SCAN+rVV10 is typically 20 to 30% too narrow, by our tests."], "values": {"formation_energy_eV_per_atom": -1.426, "energy_above_hull_meV_per_atom": 11, "cohesive_energy_eV_per_atom": 3.9, "band_gap_eV": 1.68, "gap_is_direct": false, "least_direct_gap_eV": 1.72, "density_g_per_cm3": 4.37, "volume_Å3_per_atom": 28.71, "magnetic_order": "none", "formation_energy_with_spin_orbit_eV_per_atom": -1.421, "band_gap_with_spin_orbit_eV": 1.62, "least_direct_gap_with_spin_orbit_eV": 1.64, "dimensions_of_bonding": 3, "is_polar": false, "nearest_neighbours_Å": {"Y–Se": 2.88, "Sb–Se": 2.89, "K–Se": 3.26}, "neighbours": {"K1": "6 Se (4 at 3.26 and 2 at 3.27 Å) [KSe₆ octahedron, angles 80 to 100°]", "K2": "6 Se at 3.28 Å [KSe₆ octahedron, angles 79 to 101°]", "Y": "6 Se at 2.88 Å [YSe₆ octahedron, angles 87 to 93°]", "Sb": "6 Se at 2.89 Å [SbSe₆ octahedron, angles 86 to 94°]", "Se1": "2 Y at 2.88 Å, 1 Sb at 2.89 Å and 3 K (1 at 3.27 and 2 at 3.28 Å)", "Se2": "1 Y at 2.88 Å, 2 Sb at 2.89 Å and 3 K (2 at 3.26 and 1 at 3.28 Å)"}, "lowest_mixture_of_other_formulas": [{"formula": "KSbSe2", "space_group": "P-1", "share_of_atoms": 0.5, "formation_energy_eV_per_atom": -0.814, "structure_is_from": "the Materials Project"}, {"formula": "KYSe2", "space_group": "R-3m", "share_of_atoms": 0.5, "formation_energy_eV_per_atom": -2.06, "structure_is_by_analogy": true}], "energy_above_that_mixture_meV_per_atom": 11}, "structure": {"cell": {"a": 7.288, "b": 4.176, "c": 7.918, "beta": 107.58}, "sites": [["K", "1a", 0, 0, 0], ["K", "1e", 0.5, 0.5, 0], ["Y", "1f", 0, 0.5, 0.5], ["Sb", "1g", 0.5, 0, 0.5], ["Se", "2m", 0.2349, 0, 0.7077], ["Se", "2n", 0.2617, 0.5, 0.2911]], "relaxed_in": "r²SCAN+rVV10", "before_relaxation": {"source": "a calculated one from the Alexandria database", "space_group": "P2/m", "cell": {"a": 7.368, "b": 4.226, "c": 8.048, "beta": 107.51}, "sites": [["K", "1a", 0, 0, 0], ["K", "1e", 0.5, 0.5, 0], ["Y", "1f", 0, 0.5, 0.5], ["Sb", "1g", 0.5, 0, 0.5], ["Se", "2m", 0.2336, 0, 0.7047], ["Se", "2n", 0.2624, 0.5, 0.2942]]}}, "notes_on_the_results": {"notes": ["Through its 6 Se, Y shares edges with 2 Y and 4 Sb. Through its 6 Se, Sb shares edges with 4 Y and 2 Sb. That count leaves out K.", "No moments survive from a start with parallel spins.", "The band gap is indirect, from a point near k = (0.5, 0.08, −0.03) to the zone-boundary point k = (0, 0, 0.5). The least direct gap lies at the zone-boundary point k = (0.5, 0, 0). Here k is in the reciprocal axes of the conventional cell."], "on_the_method": {"known_error": "On compounds with a large volume per atom in our tests, it missed measured formation enthalpies by 0.06 eV per atom and volumes by 1.7% on average. Its competing phases and elements may have used any of our builds. Put on one zero, their energies agreed within 0.13 meV per atom in nine of ten, but about one magnetic run in fifty ended in another state."}}, "run_times": {"relaxation_and_ground_state": ["The learned potential PET-MAD, first guess at the structure, which DFT may not use (8 atoms): 9 s on 4 vCPUs (AMD EPYC).", "r²SCAN+rVV10 single point, 3 runs (8 atoms): from 7 s (32 k-points) to 21 s (36 k-points, spin-polarised) on 4 vCPUs (Intel Xeon), summing to 47 s.", "r²SCAN+rVV10 relaxation (8 atoms, 36 k-points, 5 steps): 17 s on 4 vCPUs (Intel Xeon).", "r²SCAN+rVV10 single point with band energies (8 atoms, 48 k-points, bands at 98 k-points): 7 s on 16 vCPUs (Intel Xeon).", "r²SCAN+rVV10 single point with band energies, 2 runs (8 atoms, 48 k-points): 11 s (bands at 23 k-points) and 14 s (bands at 48 k-points) on 4 vCPUs (Intel Xeon).", "r²SCAN+rVV10+SOC single point with band energies (8 atoms, 32 k-points, bands at 11 k-points): 5 s on 16 vCPUs (Intel Xeon).", "Together these used 9.7 vCPU-minutes."]}}